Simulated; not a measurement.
{"formula": "AgAu4In", "space_group": "C2/m", "property": "orbital make-up of the electronic states", "method": {"name": "r²SCAN, with Löwdin's projections of the states", "program": "our DFT code", "known_error": "In our tests on 61 crystals, our DFT code and VASP agreed within 0.05 eV on a centre and 1 point on a share nine times in ten, but another choice of orbitals often changes a share by 10 to 60% of itself, and typically moves a centre by 0.1 eV, or by 0.3 for an early metal's d and 0.7 for a metal's p."}, "notes": ["Our DFT code projects the states on free atoms' orbitals, made orthogonal by Löwdin's method, and our own script averages over energy, so counts and shares are approximate.", "A shell's centre is the mean energy of the middle 80% of its filled states, over all its element's atoms, and its marks are the means around their 10% and 90% points. Its count includes its share of the bonds, so a formally empty shell has one too.", "Energies are from the Fermi level, and states are counted down to −12 eV, or −17 for In 5s and In 5p. A shell may have gaps between its marks, so its centre is a mean and needn't be a level. Weight in a distant band can pull a mark far out, and the centre too.", "Densities of states are of both spins, and are converged to about 5%, except beside narrow peaks and in dips. Those at the Fermi level are averaged over about 0.1 eV, so beside a steep edge they take in its tail.", "These states are calculated without spin–orbit coupling, which would split Au 5d and In 5p."], "caution": "Some of these results are doubtful; see the notes after them.", "structure": {"cell": {"a": 5.061, "b": 8.915, "c": 5.046, "beta": 107.85}, "sites": [["Ag", "2a", 0, 0, 0], ["Au", "4g", 0, 0.3341, 0], ["Au", "4h", 0, 0.1653, 0.5], ["In", "2d", 0, 0.5, 0.5]], "relaxed_in": "r²SCAN", "starting_structure": "a calculated one from the Alexandria database"}, "values": {"filled_shells": {"Ag 4d": {"electrons_per_atom": 9.8, "centre_eV": -4.81, "lower_mark_eV": -6.3, "upper_mark_eV": -3.2}, "Au 5d": {"electrons_per_atom": 9.7, "centre_eV": -4.56, "lower_mark_eV": -6.3, "upper_mark_eV": -2.8}, "In 5s": {"electrons_per_atom": 1.3, "centre_eV": -6.28, "lower_mark_eV": -9.1, "upper_mark_eV": -0.9}, "In 5p": {"electrons_per_atom": 2.5, "centre_eV": -4.14, "lower_mark_eV": -7.3, "upper_mark_eV": -0.6}}, "states_at_the_fermi_level_per_eV_per_atom": 0.29, "mean_states_per_eV_per_atom_in_ranges_from_the_fermi_level": {"−1.5 to 0 eV": 0.29, "−0.3 to 0 eV": 0.28, "0 to 0.3 eV": 0.29, "0 to 1.5 eV": 0.27}, "shares_at_the_fermi_level_percent": {"In 5p": 22, "Au 5d": 19, "In 5s": 9, "Ag 4d": 3, "the rest": 47}, "states_at_the_fermi_level_per_eV_per_atom_of_its_element": {"Ag 4d": 0.05, "Au 5d": 0.082, "In 5s": 0.16, "In 5p": 0.38}}, "ground_state": {"method": "r²SCAN", "program": "our DFT code", "energy_above_hull_meV_per_atom": 16, "magnetic_order": "none"}, "notes_on_the_results": {"notes": ["Within 1.5 eV of the Fermi level the density of states, per eV and atom and averaged over about 0.1 eV, is highest (0.32) at the lower end of that range. Within 1.5 eV of the Fermi level it is lowest (0.24) at +0.80 eV.", "The rest of the states lies in shells that aren't named, such as most elements' outer s, or in no orbital, as between the atoms. At the Fermi level it is so large that the named shells are a poor description. Most metals' empty p shells aren't projected on, so their neighbours' counts and shares take in part of that weight."]}, "run_times": {"this_property": ["Our DFT code, r²SCAN single point with density of states (6 atoms, 648 k-points, 3,584-point k-mesh for the density of states): 32 s on 16 vCPUs (AMD EPYC)."]}}